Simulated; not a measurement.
{"formula": "C20H15N2OP", "space_group": "P-1", "property": "Bader charges", "method": {"name": "r²SCAN+rVV10, with Bader's analysis of the density", "program": "our DFT code", "known_error": "In our tests on over 100 crystals, our DFT code's and VASP's mean charges of an element differed by 0.01 e in the median, and by about 0.3 e at most, in perchlorates, where our DFT code's match a calculation with all the electrons."}, "notes": ["Sites are numbered by element in the order of the structure's list, and are given only where an element's atoms differ by 0.05 e or more.", "A Bader charge is not an oxidation state: in a salt it's usually smaller, and in an alloy it also counts how the atoms share the space.", "Our own script averages the atoms' charges, and gives any maximum of the density on a bond between two like atoms of a non-metal or metalloid to those atoms.", "The remaining notes are on the crystal's structure and ground state.", "In a crystal of molecules, the gap in r²SCAN+rVV10 was typically 35 to 45% narrower than by G₀W₀ in our tests."], "structure": {"cell": {"a": 8.242, "b": 10.434, "c": 10.366, "alpha": 111.44, "beta": 103.53, "gamma": 92.09}, "sites": [["C", "2i", 0.0461, 0.2411, 0.1659], ["C", "2i", 0.0745, 0.1803, 0.2646], ["C", "2i", 0.1174, 0.7254, 0.3423], ["C", "2i", 0.1199, 0.1962, 0.0498], ["C", "2i", 0.156, 0.2045, 0.842], ["C", "2i", 0.1872, 0.6111, 0.2662], ["C", "2i", 0.1785, 0.0742, 0.2526], ["C", "2i", 0.2106, 0.4395, 0.7604], ["C", "2i", 0.2212, 0.8402, 0.4539], ["C", "2i", 0.2171, 0.4953, 0.6573], ["C", "2i", 0.224, 0.0877, 0.0365], ["C", "2i", 0.2618, 0.099, 0.8307], ["C", "2i", 0.2518, 0.0282, 0.1407], ["C", "2i", 0.2877, 0.518, 0.9052], ["C", "2i", 0.2995, 0.6282, 0.6992], ["C", "2i", 0.3606, 0.611, 0.3036], ["C", "2i", 0.3698, 0.6513, 0.9466], ["C", "2i", 0.3754, 0.7068, 0.8442], ["C", "2i", 0.3943, 0.8395, 0.4894], ["C", "2i", 0.4642, 0.725, 0.4153], ["H", "2i", 0.035, 0.6788, 0.828], ["H", "2i", 0.0167, 0.2115, 0.3532], ["H", "2i", 0.1068, 0.5228, 0.1783], ["H", "2i", 0.1592, 0.4339, 0.5442], ["H", "2i", 0.1656, 0.9293, 0.5105], ["H", "2i", 0.1987, 0.03, 0.3339], ["H", "2i", 0.2831, 0.4759, 0.9858], ["H", "2i", 0.3043, 0.6709, 0.619], ["H", "2i", 0.3169, 0.0633, 0.7404], ["H", "2i", 0.3306, 0.9457, 0.1282], ["H", "2i", 0.4155, 0.5216, 0.2464], ["H", "2i", 0.4279, 0.7117, 0.0598], ["H", "2i", 0.4344, 0.8122, 0.8771], ["H", "2i", 0.4005, 0.2738, 0.5559], ["H", "2i", 0.4758, 0.9283, 0.5757], ["P", "2i", 0.1049, 0.2648, 0.6951], ["O", "2i", 0.1533, 0.1669, 0.5683], ["N", "2i", 0.0879, 0.2541, 0.9504], ["N", "2i", 0.2963, 0.0418, 0.9259]], "relaxed_in": "r²SCAN+rVV10", "starting_structure": "a measured one from the Crystallography Open Database"}, "values": {"mean_charges_e": {"C": -0.02, "H": 0.08, "P": 3.21, "O": -1.51, "N": -1.25}, "charges_of_unlike_sites_e": {"C1": -0.02, "C2": -0.03, "C3": -0.71, "C4": 0.5, "C5": -0.01, "C6": -0.03, "C7": -0.03, "C8": -0.71, "C9": -0.06, "C10": -0.05, "C11": 0.51, "C12": 0.62, "C13": -0.03, "C14": -0.03, "C15": -0.03, "C16": -0.04, "C17": -0.04, "C18": -0.04, "C19": -0.05, "C20": -0.05, "H1": 0.08, "H2": 0.08, "H3": 0.07, "H4": 0.06, "H5": 0.11, "H6": 0.09, "H7": 0.07, "H8": 0.07, "H9": 0.08, "H10": 0.07, "H11": 0.06, "H12": 0.05, "H13": 0.1, "H14": 0.1, "H15": 0.05}, "mean_basin_volumes_Å3": {"C": 11.5, "H": 6.6, "P": 5.1, "O": 18.5, "N": 16.6}}, "ground_state": {"method": "r²SCAN+rVV10", "program": "our DFT code", "energy_above_hull_meV_per_atom": 221, "magnetic_order": "none"}, "notes_on_the_results": {"notes": ["The basins leave out 4% of the cell, where the density is under 0.001 electrons per bohr³."]}, "run_times": {"this_property": ["Our DFT code, r²SCAN+rVV10 single point with Bader charges (78 atoms, 60 k-points): 86 s on 16 vCPUs (Intel Xeon)."]}}